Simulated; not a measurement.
{"formula": "V5Ge3", "space_group": "I4/mcm", "property": "phonon spectrum", "method": {"name": "harmonic phonons by finite displacements in r²SCAN", "program": "Our DFT code for the forces and phonopy 4.13 for the interpolation, with our own scripts for the force constants and sums", "known_error": "In our tests of r²SCAN, 11 of 136 crystals with a measured structure had an imaginary mode, and in 7 crystals whose lowest mode was at 20i to 73i cm⁻¹, VASP's lay within 9 cm⁻¹ of it."}, "notes": ["The force constants are from frozen waves at 8 distinct wavevectors, on a superlattice that is at least 19 Å across.", "The k-mesh stands for a supercell 38 Å across, and not the 48 or more that we aim at in a metal, to keep within our limits on one calculation's memory and time.", "The electrons are smeared by 0.15 eV, which weakens any anomaly that comes from the Fermi surface.", "The zone's boundary is listed only where a wave doubles the cell.", "The k-points can move a metal's low modes far: in our tests a denser mesh raised one by half in one metal, and made a large imaginary one real in another.", "The spectrum is that of this magnetic state, and weak moments that the real metal lacks could hide an instability.", "The dispersion's lines are in the reciprocal axes of the conventional cell, and run from Γ up to the wave that doubles the primitive cell. A point with * is interpolated, which is least sure for the lowest branches, and can make a real mode imaginary.", "A negative frequency is an imaginary one.", "Wavevectors q are in the reciprocal axes of the conventional cell. After ≡ comes the shortest equivalent one.", "The remaining notes are on the crystal's structure and ground state.", "r²SCAN can give a metal moments that are too large, or that the real one lacks, and can choose the wrong order."], "caution": "Some of these results are doubtful; see the notes after them.", "structure": {"cell": {"a": 9.584, "c": 4.824}, "sites": [["V", "4b", 0, 0.5, 0.25], ["V", "16k", 0.0763, 0.228, 0], ["Ge", "4a", 0, 0, 0.25], ["Ge", "8h", 0.165, 0.665, 0]], "relaxed_in": "r²SCAN", "starting_structure": "a calculated one from the Materials Project"}, "values": {"has_imaginary_modes": null, "most_imaginary_frequency_cm-1": null, "most_imaginary_at": null, "highest_frequency_cm-1": null, "optical_frequencies_at_gamma_cm-1": null, "frequencies_at_zone_boundary_cm-1": null, "dispersion_cm-1": null, "density_of_states": null, "mean_frequency_cm-1": null, "zero_point_energy_meV_per_atom": null, "vibrational_entropy_J_per_K_mol_atoms": null, "isochoric_heat_capacity_J_per_K_mol_atoms": null}, "ground_state": {"method": "r²SCAN", "program": "our DFT code", "energy_above_hull_meV_per_atom": 0, "magnetic_order": "antiferromagnetic"}, "notes_on_the_results": {"notes": ["The imaginary modes weren't calculated again with more k-points, although too few can make one where the bands are steep.", "There are imaginary modes at 1 of the 8 wavevectors that were calculated. The lowest calculated mode is 265i cm⁻¹ at Γ. It has 100% of its kinetic energy on V, and moves the atoms mostly along c. V moves furthest. So in r²SCAN the crystal would distort at 0 K, but that functional can invent such a mode in a magnetic metal. In our test it gave a stable ferromagnet (hcp Co) a mode of about 250i cm⁻¹ in two codes, where PBEsol has a real one at 266 cm⁻¹. Only one calculated wavevector has an imaginary mode, and a large one, as in that test. So it may well be invented, and no number here counts as a value.", "The sums over the modes don't count as values, since they need every mode to be real. With every imaginary mode, which is 0.2% of all, taken as a real one of the same size, the sums over the zone give a mean frequency of 217 cm⁻¹, a zero-point energy of 40.3 meV per atom, and at 298 K an entropy of 26.6 and a heat capacity of 22.6 J/(K·mol of atoms).", "The forces are those of its calculated antiferromagnetic order at 0 K.", "The remaining notes are on the crystal's structure and ground state.", "Learned potentials relaxed some other structures of this formula and put them higher, and DFT didn't calculate them, so one may still be lower."]}, "run_times": {"this_property": ["Our DFT code, r²SCAN single point, 42 runs (spin-polarised): from 23 s (16 atoms, 192 k-points) to 11 min (48 atoms, 4×4×4 k-mesh) on 16 vCPUs, summing to 4.0 h.", "Our DFT code, r²SCAN single point, 23 runs (96 atoms, 32 k-points, spin-polarised): 6.4 to 21 min each on 32 vCPUs (AMD EPYC), summing to 5.1 h.", "phonopy, phonon spectrum and thermal properties from given force constants (16 atoms): 3 s on 4 vCPUs (AMD EPYC).", "phonopy, phonon density of states from given force constants (16 atoms): 2 s on 4 vCPUs (AMD EPYC).", "phonopy, phonon dispersion from given force constants (16 atoms): 2 s on 4 vCPUs (AMD EPYC).", "Together these used 226 vCPU-hours."]}}